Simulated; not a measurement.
{"formula": "CsSrNpBr6", "space_group": "P-31c", "property": "electric field gradients and quadrupole couplings", "method": {"name": "r²SCAN+U (U = 1 eV on Np)", "program": "dft", "known_error": "In our tests on 74 crystals, none a known magnet or with a U, 83 quadrupole couplings lay typically 10% from the measured ones, but small ones can be far off, and in four salts with nearly degenerate d orbitals Fe's Mössbauer splittings were mostly 1.6 to 3 times too large."}, "notes": ["The gradients are for atoms at rest. Vzz is the tensor's principal value of largest size. A coupling is the size of eQVzz/h, for the isotope's tabulated quadrupole moment Q (Stone, IAEA, INDC(NDS)-0833, 2021).", "Spin–orbit coupling is left out, which can move the gradients at and beside Np. In our tests it moved some heavy elements' by next to nothing, and Bi's in Bi₂Se₃ by over half.", "The gradients are those of the magnetic state, whose order, uneven filling of the orbitals or slight distortion can give a site a gradient or an asymmetry that the structure's symmetry forbids. Where it makes a site's atoms differ, the largest is given. An NQR line leaves out the hyperfine field of that order, which would split it.", "The remaining notes are on the crystal's structure and ground state.", "The ground state's moments on neptunium are the spins alone, without the orbital moments that spin–orbit coupling brings. The real moments on neptunium, and their order, may be quite different, or they may vanish.", "With spin–orbit coupling a gap in r²SCAN+U is usually too narrow, so it needn't be nearer the real one than the gap without.", "r²SCAN+U can choose the wrong magnetic order, or give one to a crystal that really has none."], "caution": "Some of these results are doubtful; see the notes after them.", "structure": {"cell": {"a": 7.864, "c": 15.332}, "sites": [["Cs", "2b", 0, 0, 0], ["Sr", "2c", "1/3", "2/3", 0.25], ["Np", "2d", "2/3", "1/3", 0.25], ["Br", "12i", 0.0124, 0.3798, 0.6416]], "relaxed_in": "r²SCAN+U (U = 1 eV on Np)", "starting_structure": "a calculated one from the Alexandria database"}, "values": {"sites": {"Cs": {"Vzz_1e21_V_per_m2": -0.92, "asymmetry": 0.0, "isotope": "133Cs", "quadrupole_coupling_size_MHz": 0.076, "highest_NQR_line_MHz": 0.016}, "Sr": {"Vzz_1e21_V_per_m2": 1.19, "asymmetry": 0.0, "isotope": "87Sr", "quadrupole_coupling_size_MHz": 8.75, "highest_NQR_line_MHz": 1.46}, "Np": {"Vzz_1e21_V_per_m2": null}, "Br": {"Vzz_1e21_V_per_m2": -5.92, "asymmetry": 0.99, "isotope": "79Br", "quadrupole_coupling_size_MHz": 44.2, "highest_NQR_line_MHz": 25.4}}}, "ground_state": {"method": "r²SCAN+U", "program": "dft", "energy_above_hull_meV_per_atom": 32, "magnetic_order": "ferromagnetic", "kind_of_order_is_decided_in_this_method": false}, "notes_on_the_results": {"notes": ["In 10²¹ V/m², Vzz comes out as +4.37 (asymmetry 0.00) at Np. That isn't given as a value, since the f shell may be partly filled, and this calculation can't be relied on for which of its orbitals are filled.", "By Löwdin's projections, Br's p orbital along the axis of Vzz holds 1.86 electrons, and the two across it 1.78 each on average. These counts move charge from anions to cations, so they compare only between sites with like neighbours, and to about 0.03 electron. In our tests an imbalance of under 0.2 electron followed the gradient poorly.", "Where the asymmetry is near 1, Vzz's sign and axis say little.", "The remaining notes are on the crystal's structure and ground state.", "The magnetic order is undecided, since the lowest states are too close to rank with confidence. The spins lie 7.9 Å or more apart and hardly couple, so they would be paramagnetic at all but the lowest temperatures.", "The electrons with a U may settle in several states, and this is the lowest that a search found in this cell."]}, "run_times": {"this_property": ["r²SCAN+U single point with electric field gradients (18 atoms, 75 k-points, spin-polarised): 22 s on 16 vCPUs (AMD EPYC).", "r²SCAN+U single point (18 atoms, 75 k-points, spin-polarised): 51 s on 16 vCPUs (Intel Xeon).", "Together these used 19 vCPU-minutes."]}}